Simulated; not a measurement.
{"material": "amorphous In₃₉Ga₃₀Zn₁₉Sn₁₂ oxide", "family": "amorphous oxide semiconductors", "design": {"base": "In", "second": "Ga", "second_percent": 30, "third": "Sn", "third_percent": 12, "fourth": "Zn", "fourth_percent": 19}, "nominal_atomic_percent": {"Ga": 12.17, "In": 15.82, "O": 59.43, "Sn": 4.87, "Zn": 7.71}, "method": "One cell of this glass, which learned potentials quenched from the melt and DFT then relaxed. One cell's values scatter about the glass's. Springs kept the hot anions from pairing. So fast a quench leaves more disorder than a real glass has, and the composition may really crystallise or unmix. VASP then calculated the cells in r²SCAN+rVV10 at one k-point, without spin. A cell counts as relaxed if no force is over 0.15 eV/Å. A learned potential proposes how the ions follow a strain or a field, and directions in which it slides are pinned. That can leave one cell's modulus a fifth too high. The moduli are Voigt's averages, an upper bound. Neighbours are counted within 1.32 times the cation's usual distance to its three nearest anions, and their means are over the cations. The mean bond length averages each kind of bond's median. The formation energy is from the elements' crystals and molecules, whose runs had their own cutoff and k-meshes, with no correction. The electrons' responses are plain r²SCAN's. ε∞ is from our DFT code, by perturbation theory on a 3×3×3 mesh, with the cells as VASP had relaxed them. The ions' part of κ is VASP's, with Born charges from a finite field at one k-point. The spectrum is VASP's, of independent electrons on a 3×3×3 mesh, with the empty bands raised by HSE06's shift. Tauc's line is fitted where α is 30,000 to 200,000 per cm, and no gap is given where it ends well below the cells' lowest transitions. The index is at 633 nm, from our DFT code's ε∞, with that spectrum's dispersion.", "check_against_measurements": {"summary": "Against measurements on dense films and bulk glasses of oxides and oxynitrides, this method's mean error, and its root-mean-square error in a change, were: density 1% low and 5% (45 cases); Young's modulus 18% low and 21% (29 cases); index 1% high and 3% (34 cases); dielectric constant κ 3% low and 37% (76 cases); Tauc gap 13% low and 23% (31 cases, and 1 with no value). Over amorphous materials of all sorts, they were 1% high and 2% for 50 bond lengths, and 1% high and 13% for 53 coordination numbers. No formation energy or thermal conductivity was compared. Those cases had ε∞ from VASP's finite field at one k-point, so the index and κ with our DFT code's ε∞ haven't been compared with measurements.", "properties": {"density": {"bar": "met", "least_change_taken_as_resolved": "12%"}, "Young's modulus": {"bar": "missed, with an error in a change of 21% (23% among films), against a bar of 11% and 64% for predicting no change", "least_change_taken_as_resolved": "26%"}, "refractive index": {"bar": "missed, with an error in a change of 4.1% among films, against a bar of 3.5% and 19% for predicting no change", "least_change_taken_as_resolved": "7%"}, "dielectric constant κ": {"bar": "missed, with an error in a change of 37% (45% among films), against a bar of 15% and 90% for predicting no change", "least_change_taken_as_resolved": "57%"}, "mean bond length": {"bar": "missed, with an error in a change of 2.7% among films, against a bar of 2% and 22% for predicting no change", "least_change_taken_as_resolved": "4%"}, "mean coordination number": {"bar": "missed, with an error in a change of 13% (15% among films), against a bar of 10% and 69% for predicting no change", "least_change_taken_as_resolved": "17%"}}}, "atoms_in_the_cell": {"Ga": 13, "In": 15, "O": 60, "Sn": 5, "Zn": 8}, "density_g_per_cm3": 6.038, "youngs_modulus_gpa": 87.068, "mean_coordination": 5.073, "mean_bond_length_angstrom": 2.046, "formation_energy_ev_per_atom": -1.796, "static_dielectric_constant": 14.283, "refractive_index": 2.075, "bulk_modulus_gpa": 54.051, "shear_modulus_gpa": 35.349, "electronic_dielectric_constant": 4.095, "hse06_gap_between_levels_at_gamma_ev": 2.165, "failures": [], "structure_from_the_learned_potential": {"cubic_cell_side_angstrom": 10.931, "positions_angstrom": {"Ga": [[8.551, 3.163, 10.089], [3.627, 5.186, 1.439], [9.859, 3.666, 4.975], [8.407, 9.871, 8.466], [5.753, 9.948, 3.782], [6.179, 1.367, 9.119], [1.515, 7.917, 0.919], [4.75, 6.192, 7.248], [10.094, 3.139, 1.702], [9.509, 8.567, 10.724], [0.37, 3.482, 8.682], [9.585, 6.012, 1.137], [1.755, 5.53, 6.463]], "In": [[5.072, 4.051, 9.864], [2.012, 2.546, 5.801], [4.931, 4.347, 4.206], [5.337, 9.505, 7.429], [2.813, 0.889, 8.999], [7.854, 6.487, 4.4], [2.607, 10.223, 5.619], [8.325, 9.534, 5.479], [2.823, 8.3, 8.477], [7.949, 1.294, 3.584], [6.929, 7.138, 9.553], [10.616, 8.999, 3.028], [7.419, 4.307, 7.24], [4.445, 7.409, 4.33], [9.961, 6.499, 8.456]], "O": [[7.638, 9.069, 10.181], [0.786, 9.758, 4.698], [1.12, 10.526, 9.71], [4.438, 0.067, 4.786], [10.849, 4.852, 1.929], [9.93, 8.699, 8.89], [9.637, 10.274, 0.597], [1.835, 7.564, 10.116], [7.32, 8.981, 7.284], [10.268, 2.099, 5.868], [6.566, 8.352, 4.39], [6.644, 10.91, 2.344], [0.713, 4.222, 4.76], [6.953, 4.691, 3.62], [9.431, 2.013, 0.271], [8.774, 4.96, 5.651], [0.684, 7.251, 3.781], [6.969, 0.109, 5.014], [2.933, 6.229, 7.783], [1.474, 8.96, 7.063], [5.506, 0.678, 7.47], [0.578, 1.853, 1.661], [0.244, 5.124, 9.517], [1.103, 2.162, 9.705], [5.16, 7.565, 8.448], [2.337, 6.514, 1.786], [4.892, 5.887, 2.62], [3.306, 4.73, 10.661], [4.14, 3.006, 5.574], [1.4, 9.587, 1.689], [5.508, 6.013, 5.551], [7.968, 6.128, 8.051], [9.563, 10.557, 6.985], [10.553, 7.735, 1.209], [2.857, 4.035, 2.754], [8.524, 4.301, 0.726], [6.038, 5.817, 10.861], [1.779, 1.278, 4.222], [5.447, 3.579, 1.153], [5.42, 4.653, 7.898], [9.279, 2.84, 3.337], [8.998, 6.747, 10.441], [4.429, 2.059, 9.543], [4.314, 9.008, 2.982], [7.976, 0.698, 8.822], [3.892, 9.987, 8.925], [3.984, 8.585, 6.095], [0.222, 6.456, 6.785], [9.457, 3.252, 8.438], [9.354, 7.962, 4.74], [8.158, 6.581, 2.209], [9.391, 10.664, 3.722], [1.597, 3.862, 7.332], [2.824, 5.857, 4.903], [7.287, 2.508, 6.188], [3.561, 1.01, 1.688], [6.946, 3.147, 9.259], [6.418, 0.997, 0.034], [5.918, 2.23, 3.564], [2.182, 0.835, 7.009]], "Sn": [[5.551, 1.542, 5.656], [1.409, 5.492, 3.341], [5.42, 1.615, 1.642], [6.764, 5.157, 1.681], [0.132, 0.771, 0.034]], "Zn": [[2.243, 2.181, 2.573], [2.055, 5.684, 9.664], [7.675, 10.61, 0.555], [8.881, 1.564, 7.199], [10.886, 0.635, 4.69], [0.338, 7.974, 5.606], [3.058, 10.209, 2.293], [0.259, 10.079, 7.986]]}}, "structure_relaxed_by_dft": {"cubic_cell_side_angstrom": 10.897, "positions_angstrom": {"Ga": [[8.538, 3.069, 10.045], [3.656, 5.222, 1.411], [9.844, 3.67, 4.952], [8.396, 9.844, 8.438], [5.698, 9.923, 3.773], [6.182, 1.37, 9.098], [1.534, 7.944, 0.892], [4.724, 6.182, 7.208], [10.07, 3.103, 1.689], [9.48, 8.52, 10.687], [0.393, 3.44, 8.716], [9.591, 5.96, 1.117], [1.731, 5.488, 6.424]], "In": [[5.064, 4.041, 9.829], [1.963, 2.51, 5.812], [4.897, 4.322, 4.172], [5.317, 9.482, 7.381], [2.806, 0.889, 9.005], [7.797, 6.46, 4.398], [2.571, 10.178, 5.601], [8.295, 9.526, 5.447], [2.791, 8.279, 8.409], [7.89, 1.325, 3.594], [6.895, 7.125, 9.513], [10.523, 8.955, 2.987], [7.38, 4.304, 7.194], [4.417, 7.381, 4.303], [9.926, 6.456, 8.434]], "O": [[7.606, 9.053, 10.157], [0.797, 9.727, 4.592], [1.114, 10.45, 9.683], [4.408, 0.055, 4.832], [10.863, 4.808, 1.921], [9.908, 8.672, 8.855], [9.603, 10.191, 0.675], [1.825, 7.547, 10.059], [7.297, 8.965, 7.251], [10.31, 2.097, 5.823], [6.521, 8.326, 4.36], [6.58, 10.867, 2.335], [0.746, 4.23, 4.757], [6.935, 4.643, 3.605], [9.466, 1.95, 0.26], [8.752, 4.957, 5.634], [0.641, 7.215, 3.757], [6.922, 0.118, 5.004], [2.904, 6.21, 7.746], [1.427, 8.928, 7.002], [5.49, 0.695, 7.461], [0.586, 1.804, 1.746], [0.227, 5.095, 9.536], [1.133, 2.124, 9.757], [5.136, 7.549, 8.422], [2.368, 6.552, 1.784], [4.919, 5.917, 2.602], [3.293, 4.716, 10.619], [4.095, 3.0, 5.571], [1.332, 9.656, 1.61], [5.522, 5.986, 5.521], [7.93, 6.12, 8.005], [9.535, 10.536, 6.936], [10.551, 7.677, 1.187], [2.9, 4.058, 2.747], [8.52, 4.239, 0.725], [6.022, 5.802, 10.827], [1.836, 1.249, 4.204], [5.428, 3.584, 1.152], [5.374, 4.624, 7.855], [9.238, 2.846, 3.33], [8.947, 6.706, 10.402], [4.432, 2.027, 9.589], [4.208, 9.006, 3.006], [7.98, 0.713, 8.796], [3.868, 9.96, 8.869], [3.953, 8.53, 6.09], [0.198, 6.413, 6.76], [9.458, 3.206, 8.394], [9.302, 7.941, 4.708], [8.171, 6.54, 2.212], [9.325, 10.652, 3.69], [1.604, 3.834, 7.349], [2.832, 5.86, 4.878], [7.286, 2.5, 6.137], [3.528, 1.012, 1.66], [6.937, 3.159, 9.195], [6.513, 1.083, 0.06], [5.849, 2.221, 3.55], [2.123, 0.803, 7.025]], "Sn": [[5.519, 1.556, 5.651], [1.428, 5.495, 3.312], [5.385, 1.614, 1.609], [6.771, 5.133, 1.671], [0.199, 0.671, 0.144]], "Zn": [[2.273, 2.225, 2.578], [2.051, 5.666, 9.607], [7.648, 10.552, 0.601], [8.898, 1.57, 7.159], [10.864, 0.643, 4.581], [0.308, 7.945, 5.581], [2.924, 10.256, 2.44], [0.27, 10.11, 7.937]]}}, "run_times": ["r²SCAN response to a field in our DFT code, 4 runs (99 to 101 atoms): 28 to 30 s each on one H100."]}